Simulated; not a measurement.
{"material": "amorphous Sn₆₂Ge₁₆In₁₁Zn₁₁ oxide", "nominal_atomic_percent": {"Ge": 5.64, "In": 3.88, "O": 64.73, "Sn": 21.87, "Zn": 3.88}, "how_its_cells_were_made": "The learned potential PET-MAD-S 1.6 cooled 6 melts of about 101 atoms (starting temperature 3000 to 3400 K) at 66 to 75 K/ps, with its pressure corrected to DFT's, to 45% of their starting temperature, and then to 300 K in a few ps. VASP, in r²SCAN+rVV10 without spin, then relaxed each glass's atoms and volume at 0 K. Springs kept the hot anions from pairing. So fast a quench leaves more disorder than a real glass has, and the composition may really crystallise or unmix.", "cell": "Number 2 of 6. One cell's values scatter about the glass's.", "atoms_in_the_cell": {"Ge": 5, "In": 4, "O": 64, "Sn": 22, "Zn": 4}, "structure": {"method": "A learned potential's quench, last relaxed in r²SCAN+rVV10 by our DFT code.", "cubic_cell_side_angstrom": 10.738, "positions_angstrom": {"Ge": [[5.07, 8.83, 5.78], [5.28, 6.16, 7.42], [9.81, 3.9, 9.65], [3.23, 3.69, 0.28], [4.02, 5.34, 3.34]], "In": [[7.87, 6.36, 5.56], [7.67, 9.09, 7.97], [3.04, 6.81, 0.66], [0.45, 4.51, 2.18]], "O": [[6.2, 4.65, 9.83], [1.75, 3.85, 6.53], [8.8, 7.68, 7.04], [9.47, 8.66, 1.34], [1.18, 0.88, 7.37], [5.52, 9.49, 7.59], [5.5, 2.57, 5.61], [0.2, 4.03, 4.16], [6.72, 0.98, 0.5], [3.37, 8.36, 5.64], [1.1, 6.07, 0.97], [5.8, 7.22, 6.03], [4.2, 0.06, 9.76], [3.71, 1.57, 7.2], [2.33, 1.52, 4.85], [3.98, 3.55, 3.83], [6.54, 6.98, 8.49], [4.95, 7.82, 0.05], [4.59, 2.57, 0.56], [7.45, 8.86, 10.07], [6.23, 2.06, 8.34], [1.44, 9.8, 4.74], [1.34, 6.39, 7.19], [9.34, 10.44, 8.2], [7.54, 1.66, 3.98], [2.67, 2.98, 9.36], [2.41, 8.51, 10.42], [0.47, 7.29, 4.73], [9.66, 10.15, 3.66], [7.35, 10.54, 6.16], [6.65, 6.93, 1.72], [2.69, 9.79, 7.93], [5.9, 9.01, 4.21], [3.87, 7.29, 2.8], [9.73, 6.2, 2.5], [7.09, 9.82, 2.28], [3.91, 7.04, 8.2], [6.88, 3.75, 1.97], [8.28, 8.01, 4.28], [10.38, 7.89, 9.43], [10.23, 2.06, 2.8], [5.68, 5.41, 3.9], [1.42, 0.49, 2.06], [10.24, 1.37, 5.39], [8.52, 5.91, 0.17], [4.07, 4.75, 7.12], [9.74, 5.42, 6.19], [8.22, 2.89, 9.73], [6.62, 5.02, 6.74], [1.22, 8.39, 2.43], [10.65, 2.52, 8.93], [2.53, 5.81, 4.26], [0.44, 5.13, 9.25], [1.34, 0.4, 10.26], [3.26, 5.21, 10.03], [3.71, 5.0, 1.63], [10.08, 3.54, 0.64], [1.84, 3.12, 1.24], [8.84, 4.99, 8.56], [4.55, 10.6, 5.53], [8.0, 4.42, 4.26], [4.15, 9.92, 1.9], [8.58, 2.72, 6.69], [9.67, 0.43, 0.16]], "Sn": [[9.2, 2.84, 4.53], [2.34, 4.91, 8.27], [2.61, 1.03, 8.88], [3.45, 3.04, 5.74], [5.48, 8.48, 2.25], [5.72, 0.92, 6.83], [10.02, 8.14, 3.29], [4.0, 8.83, 9.13], [9.98, 1.41, 7.42], [2.28, 7.95, 4.06], [7.7, 10.16, 4.21], [8.09, 10.19, 0.64], [6.58, 2.95, 0.17], [10.13, 6.48, 7.93], [0.33, 1.68, 0.83], [6.69, 6.68, 10.41], [2.57, 10.65, 6.13], [0.64, 0.7, 3.85], [10.15, 7.0, 0.48], [0.84, 5.4, 5.45], [6.21, 3.39, 3.89], [7.33, 3.71, 8.02]], "Zn": [[4.82, 0.57, 0.78], [10.71, 9.88, 9.52], [2.24, 9.74, 1.19], [7.87, 5.49, 2.29]]}}, "density": {"method": "The volume that VASP's r²SCAN+rVV10 gave after the learned potential's quench.", "known_error": "It was 4% from the measured density (root mean square) in 45 oxide glasses and dense films.", "g_per_cm3": 6.33}, "thermal_conductivity": {"method": "Calculated by the harmonic theory of Allen and Feldman, in r²SCAN+rVV10 without spin, by our plane-wave PAW DFT code. That relaxed the cell's atoms again at its volume, to 0.003 eV/Å, and found its force constants by perturbation theory, at 500 eV and Γ. They were interpolated to 4×4×4 wavevectors, with the long-ranged forces of the Born charges. A mode's diffusivity sums its couplings to the others by the heat flux, and we gave that sum's delta function a Gaussian's standard deviation of 1.1 meV, which is four spacings of the lower half of the modes. The modes have Bose–Einstein statistics, and the structure is frozen at every temperature. Anharmonicity, the long free paths of sound waves, any electrons' heat and a film's interfaces are left out.", "known_error": "It usually reads low, and it failed its check on films. For about 55 bulk oxide glasses at room temperature, it gave a median 0.8 of the measured value, and 0.65 to 1.1 for eight in ten. About a quarter of those were measured as diffusivities, which we multiplied by our own heat capacities. For 19 oxide and nitride films the median was 0.8 too, but that range was 0.5 to 1.6, and it predicted the changes between one laboratory's films no better than assuming none. In–Zn and In–Ga–Zn oxides read 0.45 to 0.75, and no oxide of Hf or Zr could be checked. Other temperatures are nearly unchecked, and the cold values can be much lower still, as Si₃N₄'s was at 100 K.", "at_300_k_w_per_m_k": 0.792, "along_x_y_and_z_at_300_k_w_per_m_k": [0.776, 0.821, 0.777], "by_temperature_w_per_m_k": {"100 K": 0.422, "150 K": 0.566, "200 K": 0.668, "250 K": 0.74, "300 K": 0.792, "400 K": 0.855, "500 K": 0.89, "600 K": 0.911}}, "dielectric_response": {"method": "Perturbation theory in r²SCAN+rVV10 by our DFT code, on a shifted 2×2×2 mesh, with the ions' part from the harmonic modes at Γ. One soft mode can dominate that part in a cell.", "known_error": "These weren't themselves checked against measurements. In 356 oxide cells both constants were a median 2% above those of a method in VASP, whose static constant erred by about 25% against measured oxides. That one was 1.6 to 1.8 times too high for five of nine films with much La or Zr, and only 0.4 to 0.6 of the four highest measured constants, those of Nb₂O₅, SrTa₂O₆, LaLuO₃ and a bismuth borate.", "electronic_dielectric_constant": 4.2, "static_dielectric_constant": 13.5, "mean_born_charges_e": {"Ge": 3.78, "In": 3.41, "O": -2.06, "Sn": 4.1, "Zn": 2.25}}, "run_times": ["r²SCAN+rVV10 relaxation, perturbation theory with a field and Allen–Feldman sums in our DFT code (99 atoms): 629 s on 16 vCPUs (AMD EPYC)."]}